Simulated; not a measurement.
{"formula": "KPt4B4", "space_group": "I4/m", "property": "optical response and colour of a metal", "method": {"name": "r²SCAN", "program": "dft", "known_error": "In our tests on 21 metals, its reflectance near 633 nm missed the measured one by 4 percentage points in the median, but by 19 to 28 in copper, TiN and AuAl₂, and in an earlier test by 38 in VN."}, "notes": ["The spectrum is that of independent particles, without local fields or spin–orbit coupling. The free electrons' damping isn't calculated, but taken as 0.1 eV. The transitions between bands are smeared by 0.1 eV, and their lifetimes, which would smooth peaks and dips, are left out.", "A reflectance is a flat surface's at normal incidence, and the colour is that of its mirror reflection in daylight. They and ε are means over polarisations. The film is free-standing and has that mean ε, and the sunlight is AM1.5G. The sphere is far smaller than the wavelength, and a value for a range is a mean over photon energy. The dip is the lowest clear local minimum from 390 to 750 nm, and its place is only rough.", "The lowest plasmon is taken as the first energy at which ε₁ rises through zero with an ε₂ under 2, or under 5 if that zero is sharp. The strongest peak of energy loss can lie far higher. Over 8 eV ε₁ often grazes zero, so the plasmon can be many eV wide, and another zero could have counted. Its energy hasn't been tested against measurement."], "values": {"unscreened_plasma_energy_of_free_electrons_eV": 3.89, "least_unscreened_plasma_energy_over_polarisations_eV": 3.55, "polarisation_of_plasmon_and_onset": "along c", "lowest_plasmon_eV": 16.36, "interband_onset_eV": null, "reflectance_percent": {"450 nm": 51, "550 nm": 47, "633 nm": 43, "650 nm": 44}, "permittivity_at_633_nm": {"ε1": 4.2, "ε2": 13}, "dip_in_reflectance": {"wavelength_nm": 620, "reflectance_percent": 43}, "interband_ε2": {"0.5 eV": 42, "0.75 eV": 37, "1 eV": 27, "1.25 eV": 22, "1.5 eV": 22, "2 eV": 13, "3 eV": 14, "5 eV": 5.2}, "colour_CIELAB": {"L*": 74, "a*": -3, "b*": -5, "C*": 6}, "sunlight_absorbed_by_an_opaque_piece_percent": 46, "daylight_through_a_10_nm_film_percent": 26, "width_of_hyperbolic_range_eV": 0.0, "absorption_of_a_small_sphere_in_water_um2_per_um3": {"400 to 700 nm": 14, "700 to 1350 nm": 6.9}, "mean_interband_ε2_from_800_to_2500_nm": 30}, "structure": {"cell": {"a": 8.53, "c": 3.416}, "sites": [["K", "2a", 0, 0, 0], ["Pt", "8h", 0.1678, 0.42, 0], ["B", "8h", 0.2269, 0.6813, 0]], "relaxed_in": "r²SCAN", "starting_structure": "a calculated one from the Alexandria database"}, "ground_state": {"method": "r²SCAN", "program": "dft", "energy_above_hull_meV_per_atom": 83, "magnetic_order": "none"}, "notes_on_the_results": {"notes": ["The free electrons' plasma energy is 3.89 eV (3.5 across c and 4.5 along c). The plasmon is given for light polarised along c, where the crystal conducts best. That polarisation's ε₁ first rises through zero at 1.09 eV, but with an ε₂ of 26 that is too damped to count as a plasmon. The lowest zero that is sharp, or has little loss, is the plasmon at 16.36 eV.", "Up to 8 eV, the mean ε₂ of the transitions between bands has a local peak of 21 at 2.4 eV. For light polarised along c, the ε₂ of the transitions between bands is already over 1 at 0.3 eV, the lowest energy that is looked at, so no onset is given. A clear window, in which it stays under 1 just above the plasmon, is looked for only where the plasmon lies under 5 eV.", "At 633 nm, by axis, ε is 6.9 + 11i across c and −1.1 + 18i along c. Depending on the polarisation, it reflects 38% across c and 53% along c, a contrast of 14 points by the unrounded values.", "Between 0.5 and 5 eV, a small sphere of it in water absorbs with its most prominent peak at 4.64 eV, where its cross-section for each volume is 87 μm² per μm³ and ε is −1.9 + 4.1i for the polarisation that absorbs most. The sphere's plasmon needs ε₁ near −3.5 and a small ε₂.", "From 2.46 eV to 3.78 eV, ε₁ is negative for one polarisation and positive for another, and that is the widest of several such stretches. But to count as hyperbolic it has to be larger in size than ε₂ in both, and no such range is 0.05 eV wide. Within that stretch it comes nearest at 3.60 eV, where ε is 1.6 + 12i across c and −4.1 + 9.1i along c."]}, "run_times": {"this_property": ["r²SCAN single point with independent-particle optics (9 atoms, 648 k-points, 107 bands, k·p interpolation between the k-points): 51 s on 4 vCPUs (Intel Xeon)."]}}